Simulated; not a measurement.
{"formula": "WOs3", "space_group": "P6_3/mmc", "property": "plasma frequency and Fermi velocity", "method": {"name": "r²SCAN", "program": "The DFT code and BoltzTraP2 26.3.1", "known_error": "In our tests on 28 metals, its plasma frequencies missed the measured ones by 13% in the median and were mostly too high, most of all in the magnets Fe and FeSn, at 1.7 and 2.6 times the measured."}, "notes": ["BoltzTraP2 interpolated the bands from 2376 irreducible k-points. The sums over the Fermi surface are at 300 K, without spin–orbit coupling. The plasma frequency is Drude's, unscreened. All electrons are taken to have one mean free path λ, which isn't calculated. Correlations that make electrons heavier are left out."], "structure": {"cell": {"a": 5.518, "c": 4.384}, "sites": [["W", "2c", "1/3", "2/3", 0.25], ["Os", "6h", 0.8337, 0.6674, 0.25]], "relaxed_in": "r²SCAN", "starting_structure": "a calculated one from the Materials Project"}, "values": {"plasma_frequency_eV": 6.16, "rms_fermi_velocity_1e5_m_per_s": 5.17, "resistivity_times_mean_free_path_1e-16_ohm_m2": 7.23, "lowest_plasma_frequency_eV": 4.79, "highest_plasma_frequency_eV": 8.26, "resistivity_times_mean_free_path_along_best_axis_1e-16_ohm_m2": 4.11, "resistivity_times_mean_free_path_along_worst_axis_1e-16_ohm_m2": 11.7}, "ground_state": {"method": "r²SCAN", "program": "dft", "energy_above_hull_meV_per_atom": 0, "magnetic_order": "none"}, "notes_on_the_results": {"notes": ["The plasma frequency is 4.79 eV in the ab plane and 8.26 along c, with a root mean square of 6.16. On their own k-mesh, these sums have 0.79 states per eV and atom at the Fermi level.", "The resistivity times λ is 11.7 × 10⁻¹⁶ Ω m² in the ab plane and 4.11 along c, with a harmonic mean of 7.23."]}, "run_times": {"this_property": ["r²SCAN single point with band energies, 2 runs (8 atoms, 441 k-points): 8 s (bands at 72 k-points) and 24 s (bands at 152 k-points) on 4 vCPUs (Intel Xeon).", "r²SCAN single point with band energies, 8 runs (8 atoms, 441 k-points): from 9 s to 35 s (both of those: bands at 320 k-points) on 16 vCPUs (Intel Xeon), summing to 2.4 min.", "BoltzTraP2, band interpolation and Boltzmann transport, 5 runs (8 atoms): from 7 s (9 bands, 72 irreducible k-points) to 63 s (10 bands, 2,376 irreducible k-points) on 4 vCPUs (AMD EPYC), summing to 1.9 min.", "Together these used 48 vCPU-minutes."]}}